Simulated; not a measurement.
{"formula": "CoNi5Pt2", "space_group": "I4/mmm", "property": "electric field gradients and quadrupole couplings", "method": {"name": "r²SCAN", "program": "our DFT code", "known_error": "These runs use our DFT code's usual PAW data, as the ground state did."}, "notes": ["The gradients are for atoms at rest. Vzz is the tensor's principal value of largest size. A coupling is the size of eQVzz/h, for the isotope's tabulated quadrupole moment Q (Stone, IAEA, INDC(NDS)-0833, 2021). A site's number counts its element's sites in the structure's order.", "Spin–orbit coupling is left out, which can move the gradients at and beside Pt. In our tests it moved some heavy elements' by next to nothing, and Bi's in Bi₂Se₃ by over half.", "We haven't compared a gradient at Pt with measurement, so the known error doesn't cover it.", "The gradients are those of the magnetic state, whose order, uneven filling of the orbitals or slight distortion can give a site a gradient or an asymmetry that the structure's symmetry forbids. Where it makes a site's atoms differ, the largest is given. An NQR line leaves out the hyperfine field of that order, which would split it.", "The remaining notes are on the crystal's structure and ground state.", "r²SCAN puts the magnetic metals Cr, Fe and Co too low in energy beside many of their compounds, so one that has been made can seem unstable, most of all where that element is among its competing phases.", "r²SCAN can give a metal moments that are too large, or that the real one lacks, and can choose the wrong order."], "caution": "Some of these results are doubtful; see the notes after them.", "values": {"sites": {"Co": {"Vzz_1e21_V_per_m2": 3.19, "asymmetry": 0.0, "isotope": "59Co", "quadrupole_coupling_size_MHz": 32.4, "highest_NQR_line_MHz": 6.95}, "Ni1": {"Vzz_1e21_V_per_m2": 0.48, "asymmetry": 0.0, "isotope": "61Ni", "quadrupole_coupling_size_MHz": 1.88, "highest_NQR_line_MHz": 0.939}, "Ni2": {"Vzz_1e21_V_per_m2": 0.81, "asymmetry": 0.24, "isotope": "61Ni", "quadrupole_coupling_size_MHz": 3.17, "highest_NQR_line_MHz": 1.6}, "Pt": {"Vzz_1e21_V_per_m2": 7.32, "asymmetry": 0.0, "Vzz_axis": "along c"}}}, "structure": {"cell": {"a": 3.745, "c": 13.607}, "sites": [["Co", "2a", 0, 0, 0], ["Ni", "2b", 0, 0, 0.5], ["Ni", "8g", 0, 0.5, 0.1145], ["Pt", "4e", 0, 0, 0.2503]], "relaxed_in": "r²SCAN", "starting_structure": "a calculated one from the Alexandria database"}, "ground_state": {"method": "r²SCAN", "program": "our DFT code", "energy_above_hull_meV_per_atom": 57, "magnetic_order": "ferromagnetic"}, "notes_on_the_results": {"notes": ["By Löwdin's projections in our DFT code, Pt's d orbitals hold 9.04 electrons, and dxy + dx²−y² − (dxz + dyz)/2 − dz² is −0.08, with z along the axis of Vzz. These counts move charge from anions to cations, so they compare only between sites with like neighbours, and to about 0.03 electron. A positive imbalance makes Vzz more positive, but uneven p orbitals, which aren't counted, often outweigh it.", "The gradient at Pt is what is left of large parts that cancel.", "The gradient at Ni1 and Ni2 is less sure than the known error says. In our repeats of gradients over 0.3 × 10²¹ V/m² that passed our other checks, our DFT code's and VASP's sizes differed by over a quarter at 17 of 48 sites of Ni, against 4% of the sites of most other elements.", "At Co, Ni1 and Ni2, a coarser mesh of k-points may change the gradient by up to a quarter, or by 0.04 × 10²¹ V/m² where it is small."]}, "run_times": {"this_property": ["Our DFT code, r²SCAN single point with electric field gradients (8 atoms, 4,096 k-points, spin-polarised): 98 s on 16 vCPUs (Intel Xeon).", "Our DFT code, r²SCAN single point with electric field gradients on a coarser k-mesh as a check (8 atoms, 1,944 k-points, spin-polarised): 90 s on 4 vCPUs (Intel Xeon).", "Our DFT code, r²SCAN single point (8 atoms, 1,024 k-points, spin-polarised): 98 s on 4 vCPUs (Intel Xeon).", "Together these used 39 vCPU-minutes."]}}